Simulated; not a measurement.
{"formula": "Y3Mg3ZnGa2", "space_group": "P-62m", "property": "relaxed structure and formation energy", "method": {"name": "r²SCAN", "program": "dft", "known_error": "On alloys and other crystals with few anions or none in our tests, it missed measured formation enthalpies by 0.05 eV per atom and volumes by 1.5% on average. Its competing phases and elements may have used one too. Put on one zero, their energies agreed within 0.13 meV per atom in nine of ten, but about one magnetic run in fifty ended in another state."}, "notes": ["A learned potential took the relaxation's first steps, and DFT finished it. No distortion of lower symmetry was looked for, except any that an order of spins or orbitals brings, so the crystal may be unstable against one.", "The hull is built from a list of measured and predicted phases of these elements, in the same method. Most of those were relaxed by a learned potential and then loosely by DFT, which in a few left the potential's cell as it was.", "In our tests the cohesive energies of 22 transition metals missed by 0.4 eV per atom on average, and a compound carries its elements' errors in proportion.", "The states at the Fermi level are averaged over about 0.1 eV.", "Our list of phases has no other structure of this formula, so none was compared."], "structure": {"cell": {"a": 7.308, "c": 4.369}, "sites": [["Y", "3f", 0.4233, 0, 0], ["Mg", "3g", 0.757, 0, 0.5], ["Zn", "1a", 0, 0, 0], ["Ga", "2d", "1/3", "2/3", 0.5]], "relaxed_in": "r²SCAN", "before_relaxation": {"source": "a calculated one from the Open Quantum Materials Database", "space_group": "P-62m", "cell": {"a": 7.351, "c": 4.338}, "sites": [["Y", "3f", 0.422, 0, 0], ["Mg", "3g", 0.7564, 0, 0.5], ["Zn", "1a", 0, 0, 0], ["Ga", "2d", "1/3", "2/3", 0.5]]}}, "values": {"formation_energy_eV_per_atom": -0.518, "energy_above_hull_meV_per_atom": 0, "cohesive_energy_eV_per_atom": 3.26, "band_gap_eV": 0.0, "states_at_fermi_level_per_eV_per_atom": 0.39, "unenhanced_sommerfeld_coefficient_mJ_per_K2_per_mol_of_atoms": 0.92, "density_g_per_cm3": 4.48, "volume_Å3_per_atom": 22.45, "magnetic_order": "none", "dimensions_of_bonding": 3, "is_polar": false, "nearest_neighbours_Å": {"Mg–Ga": 2.82, "Mg–Zn": 2.82, "Y–Ga": 3.09}, "neighbours": {"Y": "4 Ga at 3.09 Å, 1 Zn at 3.09 Å, 6 Mg (2 at 3.27 and 4 at 3.46 Å) and 4 Y at 3.78 Å", "Mg": "2 Zn at 2.82 Å, 2 Ga at 2.82 Å, 2 Mg at 3.08 Å and 6 Y (2 at 3.27 and 4 at 3.46 Å)", "Zn": "6 Mg at 2.82 Å and 3 Y at 3.09 Å", "Ga": "3 Mg at 2.82 Å and 6 Y at 3.09 Å"}, "lowest_mixture_of_other_formulas": [{"formula": "YMgGa", "space_group": "P-62m", "share_of_atoms": 0.667, "formation_energy_eV_per_atom": -0.58, "structure_is_from": "the Materials Project"}, {"formula": "YMgZn", "space_group": "P-62m", "share_of_atoms": 0.333, "formation_energy_eV_per_atom": -0.317, "structure_is_from": "the Materials Project"}], "energy_above_that_mixture_meV_per_atom": -26}, "notes_on_the_results": {"notes": ["The formation energy is relative to hcp Y (ferromagnetic in r²SCAN, unlike the real metal; the moments lower that metal by about 40 meV per Y atom), hcp Mg, hcp Zn and α-Ga.", "The relaxed crystal is itself among the listed phases, one from OQMD.", "No lower state came from starting with parallel spins."]}, "run_times": {"relaxation_and_ground_state": ["The learned potential PET-MAD, first guess at the structure, which DFT may not use (9 atoms): 16 s on 4 vCPUs (AMD EPYC).", "r²SCAN single point, 5 runs (9 atoms): from 10 s (200 k-points, light settings) to 26 s (96 k-points, spin-polarised) on 4 vCPUs (AMD EPYC), summing to 99 s.", "r²SCAN relaxation (9 atoms, 225 k-points, 4 steps): 20 s on 4 vCPUs (AMD EPYC).", "r²SCAN relaxation (9 atoms, 588 k-points, 4 steps): 14 s on 16 vCPUs (AMD EPYC).", "r²SCAN single point with band energies (9 atoms, 324 k-points, bands at 116 k-points): 10 s on 16 vCPUs (AMD EPYC).", "Together these used 15 vCPU-minutes."]}}